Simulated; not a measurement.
{"formula": "AgCdInSe3", "space_group": "Cm", "property": "point defect", "of": {"defect": "Ag on Cd's site"}, "method": {"name": "HSE06 supercell at one k-point, with the atoms held where r²SCAN+rVV10 left them after a search in PBEsol, and corrected for its size", "program": "VASP 6.6.1, with our DFT code for the band gap and the permittivities, and pydefect 0.10.1 for the correction", "known_error": "This sort of defect wasn't checked systematically, but donors' levels deeper than 0.1 eV were 0.3 eV from measured ones on average, and anion vacancies' 0.5 eV."}, "notes": ["Where Ag has a partly filled d or f shell, its levels are less sure, since its structures and spins come from semilocal functionals, and a hybrid too can misplace such a shell.", "Only the nearest neighbours are listed, so longer bonds may be left out.", "The remaining notes are on the crystal's structure and ground state.", "r²SCAN+rVV10 puts Cu's and Ag's filled d levels too high, so such a compound's gap is typically 0.6 to 1.1 eV too narrow, and can close."], "caution": "Some of these results are doubtful; see the notes after them.", "values": {"host_band_gap_eV": 0.74, "stable_charges": [0, -1], "transition_levels": [{"charges": "0/-1", "above_valence_band_eV": 0.06, "below_conduction_band_eV": 0.68}]}, "structure": {"cell": {"a": 14.222, "b": 4.262, "c": 6.125, "beta": 115.62}, "sites": [["Ag", "2a", 0, 0, 0], ["Cd", "2a", 0.3344, 0, 0.3319], ["In", "2a", 0.6626, 0, 0.6458], ["Se", "2a", 0.1652, 0, 0.9042], ["Se", "2a", 0.4988, 0, 0.2459], ["Se", "2a", 0.831, 0, 0.5826]], "relaxed_in": "r²SCAN+rVV10", "starting_structure": "a calculated one, made by putting other elements into a structure from the Materials Project or the Crystallography Open Database and relaxing it with the learned potential PET-OMat"}, "ground_state": {"method": "r²SCAN+rVV10", "program": "our DFT code", "energy_above_hull_meV_per_atom": 14, "magnetic_order": "none"}, "notes_on_the_results": {"notes": ["Charges from +1 to −3 were calculated, in a supercell of 48 atoms whose images lie 10.5 Å apart. There, at one mean-value k-point, away from Γ, VASP relaxed 13 defect structures with PBEsol, and then, with r²SCAN+rVV10, the best at each charge that the defect held. A relaxation stops, often at its first step in the second functional, once it is predicted to gain under 4 meV more in the first or 8 meV in the second, and that gain is counted. One that runs out of steps may have up to 50 meV left. The size correction (after Kumagai and Oba) uses a static permittivity of 10.0 to 11.1 by axis, from our DFT code's perturbation theory with r²SCAN. That functional gives this crystal a direct gap of only 0.22 eV, so the permittivity is a rough one, from a coarse k-mesh that avoids the points of high symmetry.", "VASP then ran HSE06 on three of the defect's structures and on the perfect cell, with the atoms held. Those are the states that were stable in r²SCAN or might become so, with any other spin that lay lowest in PBEsol but that neither of the two could hold, and the hybrid hasn't tested any other charge. The valence-band top is the perfect cell's highest level, moved by r²SCAN's step from its k-point to the true top, and the gap of 0.7 eV is HSE06's by our DFT code.", "As the Fermi level rises through the gap, the defect's charge goes from 0 to −1. (0/−1) lies 0.06 eV above the valence-band top and 0.68 eV below the conduction-band bottom. No positive state was found to be stable in the gap (though the crossing (+1/0) lies only 0.43 eV inside the valence band).", "Counting from the valence-band top, the study from r²SCAN+rVV10's energies, in the same gap, has (0/−1) at 0.23 eV.", "At a charge of −1, it has 4 Se at 2.58 to 2.62 Å, where Cd had 4 Se at 2.61 to 2.68 Å. At a charge of 0, with one unpaired electron and 38% of the atoms' spin on three Se, it has 4 Se at 2.55 to 2.63 Å, where Cd had 4 Se at 2.61 to 2.68 Å."]}, "run_times": {"this_property": ["Our DFT code, r²SCAN single point, 2 runs (6 atoms): 9 s (60 k-points) and 12 s (243 k-points) on 4 vCPUs.", "Our DFT code, r²SCAN single point with band energies, 4 runs (6 atoms, 135 k-points): from 10 s (bands at 5 k-points) to 32 s (bands at 205 k-points) on 4 vCPUs, summing to 80 s.", "Our DFT code, HSE06 single point with band energies, 2 runs (6 atoms, 135 k-points): 2.5 min (bands at 1 k-point) and 3.6 min (bands at 5 k-points) on 16 vCPUs (AMD EPYC).", "Our DFT code, HSE06 single point (6 atoms, 135 k-points): 2.6 min on 16 vCPUs (AMD EPYC).", "Our DFT code, r²SCAN DFPT permittivity and Born charges with their ground state (6 atoms, 48 k-points): 3.6 min on 4 vCPUs (AMD EPYC).", "Our DFT code, r²SCAN DFPT Γ-point phonons with their ground state (6 atoms, 48 k-points): 4.3 min on 16 vCPUs (AMD EPYC).", "pydefect, finite-size charge corrections, 21 runs: 2 to 3 s each on 4 vCPUs, summing to 50 s.", "Its runs, timed or not, include those on the perfect crystal, and the semilocal search for the defect's structures."]}}